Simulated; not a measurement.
{"formula": "Ba6SbPo2I3", "space_group": "C2/m", "property": "relaxed structure and formation energy", "method": {"name": "r²SCAN+rVV10", "program": "our DFT code", "known_error": "On compounds with a large volume per atom in our tests, it missed measured formation enthalpies by 0.06 eV per atom and volumes by 1.7% on average."}, "notes": ["A learned potential took the relaxation's first steps, and DFT finished it. No distortion of lower symmetry was looked for, except any that an order of spins or orbitals brings, so the crystal may be unstable against one.", "The values with spin–orbit coupling rest on a further run, with no atom moved. All the others leave it out. In our tests on six compounds, our DFT code and VASP differed by 0.01 eV per atom on average in the coupling's effect on the formation energy.", "The hull is built from a list of measured and predicted phases of these elements, in the same method. Most of those were relaxed by a learned potential and then loosely by DFT, which in a few left the potential's cell as it was.", "Without spin–orbit coupling, which lowers free atoms of Tl, Pb, Bi and Po, the cohesive energy is too high.", "The density takes Po's mass number as 209.", "The states at the Fermi level are averaged over about 0.1 eV.", "A label such as Ba1 counts that element's sites, in the structure's order.", "Our list of phases has no other structure of this formula, so none was compared.", "Nearly all the compounds of Po from which the hull is built are copies of like elements' compounds, so a missing competing phase is likelier than usual.", "Polonium has no stable isotope, so this crystal is radioactive."], "structure": {"cell": {"a": 8.713, "b": 15.079, "c": 8.527, "beta": 109.89}, "sites": [["Ba", "4i", 0.2446, 0, 0.7634], ["Ba", "8j", 0.2398, 0.162, 0.2342], ["Sb", "2a", 0, 0, 0], ["Po", "4g", 0, 0.3339, 0], ["I", "2d", 0, 0.5, 0.5], ["I", "4h", 0, 0.1701, 0.5]], "relaxed_in": "r²SCAN+rVV10", "before_relaxation": {"source": "a guess, made by putting other elements into another crystal's structure, with its cell estimated from like compounds, by learned potentials and a fit to DFT's volumes", "space_group": "C2/m", "cell": {"a": 8.768, "b": 15.172, "c": 8.733, "beta": 109.51}, "sites": [["Ba", "4i", 0.2442, 0, 0.767], ["Ba", "8j", 0.2374, 0.1609, 0.2304], ["Sb", "2a", 0, 0, 0], ["Po", "4g", 0, 0.3339, 0], ["I", "2d", 0, 0.5, 0.5], ["I", "4h", 0, 0.1718, 0.5]]}}, "values": {"formation_energy_eV_per_atom": -1.728, "energy_above_hull_meV_per_atom": 0, "cohesive_energy_eV_per_atom": 3.84, "band_gap_eV": 0.0, "states_at_fermi_level_per_eV_per_atom": 0.37, "unenhanced_sommerfeld_coefficient_mJ_per_K2_per_mol_of_atoms": 0.88, "density_g_per_cm3": 5.5, "volume_Å3_per_atom": 43.9, "magnetic_order": "none", "formation_energy_with_spin_orbit_eV_per_atom": -1.688, "band_gap_with_spin_orbit_eV": 0.0, "states_at_fermi_level_with_spin_orbit_per_eV_per_atom": 0.38, "dimensions_of_bonding": 3, "is_polar": false, "nearest_neighbours_Å": {"Ba–Sb": 3.39, "Ba–Po": 3.49, "Ba–I": 3.57}, "neighbours": {"Ba1": "1 Sb at 3.40 Å, 2 Po at 3.50 Å and 3 I (2 at 3.59 and 1 at 3.66 Å)", "Ba2": "1 Sb at 3.39 Å, 2 Po at 3.49 and 3.50 Å and 3 I (2 at 3.57 and 1 at 3.63 Å)", "Sb": "6 Ba (4 at 3.39 and 2 at 3.40 Å) [octahedron]", "Po": "6 Ba (2 at 3.49 and 4 at 3.50 Å) [octahedron, angles 84 to 94°]", "I1": "6 Ba (4 at 3.57 and 2 at 3.66 Å) [IBa₆ octahedron, angles 86 to 94°]", "I2": "6 Ba (2 at 3.57, 2 at 3.59 and 2 at 3.63 Å) [IBa₆ octahedron, angles 86 to 93°]"}, "lowest_mixture_of_other_formulas": [{"formula": "Ba3SbI2", "space_group": "Fddd", "share_of_atoms": 0.5, "formation_energy_eV_per_atom": -1.666, "structure_is_from": "Alexandria"}, {"formula": "Ba3Po2I", "space_group": "Immm", "share_of_atoms": 0.5, "formation_energy_eV_per_atom": -1.789, "structure_is_by_analogy": true}], "energy_above_that_mixture_meV_per_atom": -1}, "notes_on_the_results": {"notes": ["Through its 3 I, each Ba shares edges with 3 Ba, and corners with 9 Ba (Ba–I–Ba 86 to 180°). That count leaves out Sb and Po.", "The formation energy is relative to bcc Ba, rhombohedral Sb, simple cubic Po and solid I₂.", "The relaxed crystal is itself among the listed phases, one built by analogy with a form of Ba₆SbTe₂I₃.", "No moments survive from a start with parallel spins."]}, "run_times": {"relaxation_and_ground_state": ["The learned potential PET-MAD, first guess at the structure, which DFT may not use (12 atoms): 9 s on 4 vCPUs (AMD EPYC).", "Our DFT code, r²SCAN+rVV10 single point, 3 runs (12 atoms): from 18 s (4×4×4 k-mesh, light settings) to 35 s (4×4×4 k-mesh, spin-polarised, light settings) on 16 vCPUs (Intel Xeon), summing to 87 s.", "Our DFT code, r²SCAN+rVV10 relaxation, 2 runs (12 atoms): 2.4 min (192 k-points, 3 steps) and 3.4 min (80 k-points, 12 steps) on 16 vCPUs (Intel Xeon).", "Our DFT code, r²SCAN+rVV10 single point with band energies (12 atoms, 96 k-points, bands at 146 k-points): 52 s on 16 vCPUs (Intel Xeon).", "Our DFT code, r²SCAN+rVV10 single point with density of states (12 atoms, 36 k-points, 288-point k-mesh for the density of states): 43 s on 16 vCPUs (Intel Xeon).", "Our DFT code, r²SCAN+rVV10+SOC single point with density of states (12 atoms, 36 k-points, 288-point k-mesh for the density of states): 7.3 min on 16 vCPUs (Intel Xeon).", "Together these used 4.3 vCPU-hours."]}}